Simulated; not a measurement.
{"formula": "HfCu2Au", "space_group": "Pmmn", "property": "plasma frequency and Fermi velocity", "method": {"name": "r²SCAN", "program": "The DFT code and BoltzTraP2 26.3.1", "known_error": "In our tests on 28 metals, its plasma frequencies missed the measured ones by 13% in the median and were mostly too high, most of all in the magnets Fe and FeSn, at 1.7 and 2.6 times the measured."}, "notes": ["BoltzTraP2 interpolated the bands from 1889 irreducible k-points. The sums over the Fermi surface are at 300 K, without spin–orbit coupling. The plasma frequency is Drude's, unscreened. All electrons are taken to have one mean free path λ, which isn't calculated. Correlations that make electrons heavier are left out."], "structure": {"origin_choice": 2, "cell": {"a": 4.535, "b": 5.812, "c": 4.605}, "sites": [["Hf", "2a", 0.25, 0.25, 0.1678], ["Cu", "4e", 0.25, 0.5047, 0.6646], ["Au", "2b", 0.25, 0.75, 0.1834]], "relaxed_in": "r²SCAN", "starting_structure": "a calculated one from the Alexandria database"}, "values": {"plasma_frequency_eV": 4.16, "rms_fermi_velocity_1e5_m_per_s": 4.54, "resistivity_times_mean_free_path_1e-16_ohm_m2": 14.0, "lowest_plasma_frequency_eV": 3.58, "highest_plasma_frequency_eV": 4.72, "resistivity_times_mean_free_path_along_best_axis_1e-16_ohm_m2": 10.8, "resistivity_times_mean_free_path_along_worst_axis_1e-16_ohm_m2": 17.4}, "ground_state": {"method": "r²SCAN", "program": "dft", "energy_above_hull_meV_per_atom": 66, "magnetic_order": "none"}, "notes_on_the_results": {"notes": ["The plasma frequency is 4.72 eV along b, 4.11 along a and 3.58 along c, with a root mean square of 4.16. On their own k-mesh, these sums have 0.49 states per eV and atom at the Fermi level.", "The resistivity times λ is 10.8 × 10⁻¹⁶ Ω m² along b, 15.7 along a and 17.4 along c, with a harmonic mean of 14.0."]}, "run_times": {"this_property": ["r²SCAN single point with band energies (8 atoms, 360 k-points, bands at 112 k-points): 17 s on 4 vCPUs (AMD EPYC).", "r²SCAN single point with band energies, 7 runs (8 atoms, 360 k-points): from 15 s (bands at 944 k-points) to 22 s (bands at 945 k-points) on 16 vCPUs (AMD EPYC), summing to 2.0 min.", "BoltzTraP2, band interpolation and Boltzmann transport, 4 runs (8 atoms): from 4 s (5 bands, 112 irreducible k-points) to 18 s (6 bands, 1,889 irreducible k-points) on 4 vCPUs (Intel Xeon), summing to 35 s.", "Together these used 35 vCPU-minutes."]}}